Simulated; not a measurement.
{"formula": "ScHf4TaGe4", "space_group": "P4/m", "property": "magnetic moments under pressure", "method": {"name": "r²SCAN, from cells of slightly less and more volume with the shape and atoms relaxed, at 0 K", "program": "dft", "known_error": "In our tests of r²SCAN on three strongly magnetic metals, the net moment's fall with pressure was within 12% of the measured one in two of them, but three times too small in YFe₂, and in 29 crystals whose d ln m/d ln V was 1 or more, another meta-GGA found no magnetic order in half, and typically differed by a factor of two in the rest."}, "notes": ["The values leave out spin–orbit coupling."], "caution": "The crystal's structure or ground state is in some doubt; see the notes after the results.", "values": {"log_moment_slope_with_log_volume": 0.09, "hydrostatic_bulk_modulus_GPa": 142}, "structure": {"cell": {"a": 7.02, "c": 3.74}, "sites": [["Sc", "1a", 0, 0, 0], ["Hf", "4k", 0.1803, 0.3387, 0.5], ["Ta", "1c", 0.5, 0.5, 0], ["Ge", "4j", 0.1295, 0.6329, 0]], "relaxed_in": "r²SCAN", "starting_structure": "a calculated one, made by putting other elements into a structure from the Materials Project or the Crystallography Open Database and relaxing it with the learned potential PET-OMat"}, "ground_state": {"method": "r²SCAN", "program": "dft", "energy_above_hull_meV_per_atom": 39, "magnetic_order": "ferromagnetic"}, "notes_on_the_results": {"notes": ["With 2% less and more volume (steps of 0.02 in ln V), and the shape and atoms relaxed, in the same magnetic order, the pressure changes by +2.96 and −2.72 GPa, which is a bulk modulus of 142 GPa. Each 1% of volume changes a by 0.31% and c by 0.37%.", "The integral of the spin density's size, which is 0.08 μB per atom, changes by −0.04% when squeezed and by +0.33% when stretched, so d ln m/d ln V is 0.09. The net moment changes by +0.004 and −0.001 μB per formula unit.", "The remaining notes are on the crystal's structure and ground state.", "DFT often gives a metal weak moments that the real one lacks, so this one's may not be real."]}, "run_times": {"this_property": ["r²SCAN relaxation in a fixed cell, 5 runs (10 atoms, 450 k-points, spin-polarised): from 22 s (3 steps) to 75 s (4 steps) on 16 vCPUs, summing to 3.7 min."]}}